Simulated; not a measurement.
{"formula": "Hf2ZrGeO8", "space_group": "I-42m", "property": "relaxed structure and formation energy", "method": {"name": "r²SCAN", "program": "dft", "known_error": "On oxides and halides in our tests, it missed measured formation enthalpies by 0.07 eV per atom and volumes by 1% on average. Its competing phases and elements may have used one too. Put on one zero, their energies agreed within 0.13 meV per atom in nine of ten, but about one magnetic run in fifty ended in another state."}, "notes": ["A learned potential took the relaxation's first steps, and DFT finished it. No distortion of lower symmetry was looked for, except any that an order of spins or orbitals brings, so the crystal may be unstable against one.", "The values with spin–orbit coupling rest on a further run, with no atom moved. All the others leave it out.", "The hull is built from a list of measured and predicted phases of these elements, in the same method. Most of those were relaxed by a learned potential and then loosely by DFT, which in a few left the potential's cell as it was.", "In our tests the cohesive energies of 22 transition metals missed by 0.4 eV per atom on average, and a compound carries its elements' errors in proportion.", "A label such as O1 counts that element's sites, in the structure's order.", "The formation energy is relative to hcp Hf, ω-Zr (lower in r²SCAN than its usual form), diamond Ge and O₂ molecules.", "Our list of phases has no other structure of this formula, so none was compared.", "The gap in r²SCAN is typically 20 to 30% too narrow, by our tests."], "values": {"formation_energy_eV_per_atom": -3.29, "energy_above_hull_meV_per_atom": 11, "cohesive_energy_eV_per_atom": 7.04, "band_gap_eV": 4.82, "gap_is_direct": false, "least_direct_gap_eV": 4.88, "density_g_per_cm3": 8.26, "volume_Å3_per_atom": 10.88, "magnetic_order": "none", "formation_energy_with_spin_orbit_eV_per_atom": -3.287, "band_gap_with_spin_orbit_eV": 4.81, "least_direct_gap_with_spin_orbit_eV": 4.88, "dimensions_of_bonding": 3, "is_polar": false, "nearest_neighbours_Å": {"Ge–O": 1.77, "Hf–O": 2.03, "Zr–O": 2.18}, "neighbours": {"Hf": "8 O (4 at 2.03 and 4 at 2.45 Å)", "Zr": "8 O (4 at 2.18 and 4 at 2.23 Å) [ZrO₈ triangular dodecahedron]", "Ge": "4 O at 1.77 Å [GeO₄ tetrahedron, angles 106 to 116°]", "O1": "2 Hf at 2.03 Å and 1 Zr at 2.18 Å", "O2": "1 Ge at 1.77 Å, 1 Zr at 2.23 Å and 2 Hf at 2.45 Å"}, "shortest_distances_of_other_pairs_Å": {"Hf–Hf": 3.53, "Zr–Ge": 3.53, "Hf–Zr": 3.62, "Hf–Ge": 3.62}, "lowest_mixture_of_other_formulas": [{"formula": "HfO2", "space_group": "P2_1/c", "share_of_atoms": 0.5, "formation_energy_eV_per_atom": -3.802, "structure_is_from": "the Materials Project"}, {"formula": "ZrGeO4", "space_group": "I4_1/a", "share_of_atoms": 0.5, "formation_energy_eV_per_atom": -2.801, "structure_is_from": "the Materials Project"}], "energy_above_that_mixture_meV_per_atom": 11}, "structure": {"cell": {"a": 4.993, "c": 10.47}, "sites": [["Hf", "4d", 0, 0.5, 0.25], ["Zr", "2a", 0, 0, 0], ["Ge", "2b", 0, 0, 0.5], ["O", "8i", 0.1974, 0.1974, 0.1604], ["O", "8i", 0.2137, 0.2137, 0.4108]], "relaxed_in": "r²SCAN", "before_relaxation": {"source": "a calculated one, made by putting other elements into a structure from the Materials Project or the Crystallography Open Database and relaxing it with the learned potential PET-OMat", "space_group": "I-42m", "cell": {"a": 5.024, "c": 10.532}, "sites": [["Hf", "4d", 0, 0.5, 0.25], ["Zr", "2a", 0, 0, 0], ["Ge", "2b", 0, 0, 0.5], ["O", "8i", 0.1977, 0.1977, 0.161], ["O", "8i", 0.2151, 0.2151, 0.4106]]}}, "notes_on_the_results": {"notes": ["Through its 8 O, Hf shares edges with 4 Hf and 4 Zr, and corners with 4 Ge. Through its 8 O, Zr shares edges with 8 Hf, and corners with 4 Ge. Through its 4 O, Ge shares corners with 8 Hf and 4 Zr.", "No moments survive from a start with parallel spins.", "The band gap is indirect, from the zone-boundary point k = (0, 0, 1) to a point near k = (0.5, 0, 0). The least direct gap lies at the zone-boundary point k = (0, 0, 1). Here k is in the reciprocal axes of the conventional cell."]}, "run_times": {"relaxation_and_ground_state": ["r²SCAN single point, 3 runs (12 atoms): from 9 s (75 k-points) to 13 s (75 k-points, spin-polarised) on 4 vCPUs (Intel Xeon 6975P-C), summing to 34 s.", "r²SCAN relaxation (12 atoms, 75 k-points, 4 steps): 7 s on 4 vCPUs (Intel Xeon 6975P-C).", "r²SCAN single point with band energies, 2 runs (12 atoms, 75 k-points): 5 s (bands at 20 k-points) and 12 s (bands at 56 k-points) on 4 vCPUs (AMD EPYC 9R45).", "r²SCAN+SOC single point with band energies (12 atoms, 75 k-points, bands at 9 k-points): 13 s on 4 vCPUs (AMD EPYC 9R45).", "Together these used 4.7 vCPU-minutes."]}}